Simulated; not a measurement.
{"formula": "Pd3PtAl3Si", "space_group": "R3", "property": "Bader charges", "method": {"name": "r²SCAN, with Bader's analysis of the density", "program": "our DFT code", "known_error": "In our tests on over 100 crystals, our DFT code's and VASP's mean charges of an element differed by 0.01 e in the median, and by about 0.3 e at most, in perchlorates, where our DFT code's match a calculation with all the electrons."}, "notes": ["A Bader charge is not an oxidation state: in a salt it's usually smaller, and in an alloy it also counts how the atoms share the space.", "Our own script averages the atoms' charges, and gives any maximum of the density on a bond between two like atoms of a non-metal or metalloid to those atoms.", "Electrons between the atoms, as in an electride, count as an atom's unless the density has a maximum there.", "The values leave out spin–orbit coupling."], "structure": {"cell": {"a": 6.916, "c": 8.262}, "sites": [["Pd", "9b", 0.0374, 0.2638, 0], ["Pt", "3a", 0, 0, 0.5227], ["Al", "9b", 0.1089, 0.7077, 0.4279], ["Si", "3a", 0, 0, 0.2227]], "relaxed_in": "r²SCAN", "starting_structure": "a calculated one, made by putting other elements into a structure from the Materials Project or the Crystallography Open Database and relaxing it with the learned potential PET-OMat"}, "values": {"mean_charges_e": {"Pd": -1.33, "Pt": -2.44, "Al": 1.98, "Si": 0.49}, "mean_basin_volumes_Å3": {"Pd": 19.6, "Pt": 25.0, "Al": 5.9, "Si": 12.6}}, "ground_state": {"method": "r²SCAN", "program": "our DFT code", "energy_above_hull_meV_per_atom": 18, "magnetic_order": "none"}, "run_times": {"this_property": ["Our DFT code, r²SCAN single point with Bader charges (8 atoms, 864 k-points): 47 s on 4 vCPUs (AMD EPYC)."]}}